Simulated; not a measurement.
{"formula": "Ca4Pd2Ag5", "space_group": "P2/m", "property": "Bader charges", "method": {"name": "r²SCAN, with Bader's analysis of the density", "program": "our DFT code", "known_error": "In our tests on over 100 crystals, our DFT code's and VASP's mean charges of an element differed by 0.01 e in the median, and by about 0.3 e at most, in perchlorates, where our DFT code's match a calculation with all the electrons."}, "notes": ["Sites are numbered by element in the order of the structure's list, and are given only where an element's atoms differ by 0.05 e or more.", "A Bader charge is not an oxidation state: in a salt it's usually smaller, and in an alloy it also counts how the atoms share the space.", "Our own script averages the atoms' charges, and gives any maximum of the density on a bond between two like atoms of a non-metal or metalloid to those atoms.", "Electrons between the atoms, as in an electride, count as an atom's unless the density has a maximum there."], "values": {"mean_charges_e": {"Ca": 1.39, "Pd": -1.12, "Ag": -0.66}, "charges_of_unlike_sites_e": {"Ag1": -0.58, "Ag2": -0.67, "Ag3": -0.69}, "mean_basin_volumes_Å3": {"Ca": 14.3, "Pd": 26.6, "Ag": 28.1}}, "structure": {"cell": {"a": 7.217, "b": 4.093, "c": 8.533, "beta": 94.76}, "sites": [["Ca", "2m", 0.269, 0, 0.5842], ["Ca", "2m", 0.2846, 0, 0.1358], ["Pd", "2n", 0.4121, 0.5, 0.3575], ["Ag", "1b", 0, 0.5, 0], ["Ag", "2n", 0.0299, 0.5, 0.3315], ["Ag", "2n", 0.3452, 0.5, 0.8694]], "relaxed_in": "r²SCAN", "starting_structure": "a calculated one from the Alexandria database"}, "ground_state": {"method": "r²SCAN", "program": "our DFT code", "energy_above_hull_meV_per_atom": 51, "magnetic_order": "none"}, "run_times": {"this_property": ["Our DFT code, r²SCAN single point with Bader charges (11 atoms, 336 k-points): 18 s on 16 vCPUs (AMD EPYC)."]}}